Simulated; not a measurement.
{"formula": "CaMgSnF6", "space_group": "P312", "property": "relaxed structure and formation energy", "method": {"name": "r²SCAN", "program": "dft", "known_error": "On oxides and halides in our tests, it missed measured formation enthalpies by 0.07 eV per atom and volumes by 1% on average. Its competing phases and elements may have used any of our builds. Put on one zero, their energies agreed within 0.13 meV per atom in nine of ten, but about one magnetic run in fifty ended in another state."}, "notes": ["A learned potential took the relaxation's first steps, and DFT finished it. No distortion of lower symmetry was looked for, except any that an order of spins or orbitals brings, so the crystal may be unstable against one.", "The values with spin–orbit coupling rest on a further run, with no atom moved. All the others leave it out.", "The hull is built from a list of measured and predicted phases of these elements, in the same method. Most of those were relaxed by a learned potential and then loosely by DFT, which in a few left the potential's cell as it was.", "Through its 6 F, Ca shares edges with 3 Mg, and corners with 6 Sn. Through its 6 F, Mg shares edges with 3 Ca, and corners with 6 Sn. Through its 6 F, Sn shares corners with 6 Ca and 6 Mg.", "The formation energy is relative to fcc Ca, hcp Mg, grey Sn and F₂ molecules.", "Our list of phases has no other structure of this formula, so none was compared.", "The gap of a halide in r²SCAN is typically 25 to 35% too narrow, by our tests."], "structure": {"cell": {"a": 5.619, "c": 4.94}, "sites": [["Ca", "1a", 0, 0, 0], ["Mg", "1c", "1/3", "2/3", 0], ["Sn", "1f", "2/3", "1/3", 0.5], ["F", "6l", 0.0376, 0.3654, 0.2215]], "relaxed_in": "r²SCAN", "before_relaxation": {"source": "a calculated one from the Alexandria database", "space_group": "P312", "cell": {"a": 5.681, "c": 5.024}, "sites": [["Ca", "1a", 0, 0, 0], ["Mg", "1c", "1/3", "2/3", 0], ["Sn", "1f", "2/3", "1/3", 0.5], ["F", "6l", 0.0359, 0.3641, 0.2207]]}}, "values": {"formation_energy_eV_per_atom": -3.376, "energy_above_hull_meV_per_atom": 123, "cohesive_energy_eV_per_atom": 4.75, "band_gap_eV": 4.49, "gap_is_direct": false, "least_direct_gap_eV": 4.52, "density_g_per_cm3": 3.65, "volume_Å3_per_atom": 15.01, "magnetic_order": "none", "formation_energy_with_spin_orbit_eV_per_atom": -3.371, "band_gap_with_spin_orbit_eV": 4.44, "least_direct_gap_with_spin_orbit_eV": 4.47, "dimensions_of_bonding": 3, "is_polar": false, "nearest_neighbours_Å": {"Mg–F": 2.0, "Ca–F": 2.24, "Sn–F": 2.43}, "neighbours": {"Ca": "6 F at 2.24 Å [CaF₆ octahedron, angles 75 to 98°]", "Mg": "6 F at 2.00 Å [MgF₆ octahedron, angles 86 to 93°]", "Sn": "6 F at 2.43 Å [SnF₆ octahedron, angles 84 to 94°]", "F": "1 Mg at 2.00 Å, 1 Ca at 2.24 Å and 1 Sn at 2.43 Å"}, "shortest_distances_of_other_pairs_Å": {"Ca–Mg": 3.24}, "lowest_mixture_of_other_formulas": [{"formula": "CaSn2F6", "space_group": "P-1", "share_of_atoms": 0.5, "formation_energy_eV_per_atom": -3.026, "structure_is_from": "the Materials Project"}, {"formula": "MgF2", "space_group": "P4_2/mnm", "share_of_atoms": 0.333, "formation_energy_eV_per_atom": -3.835, "structure_is_from": "the Materials Project"}, {"formula": "CaF2", "space_group": "Fm-3m", "share_of_atoms": 0.167, "formation_energy_eV_per_atom": -4.245, "structure_is_from": "the Materials Project"}], "energy_above_that_mixture_meV_per_atom": 123}, "notes_on_the_results": {"notes": ["No moments survive from a start with parallel spins.", "The band gap is indirect, from a point near k = (0.66, −0.33, 0.18) to A. The least direct gap lies at A. Here k is in the reciprocal axes of the conventional cell."]}, "run_times": {"relaxation_and_ground_state": ["The learned potential PET-MAD, first guess at the structure, which DFT may not use (9 atoms): 10 s on 4 vCPUs (AMD EPYC).", "r²SCAN single point, 2 runs (9 atoms): 6 s (4×4×4 k-mesh) and 8 s (80 k-points, spin-polarised) on 4 vCPUs (AMD EPYC).", "r²SCAN relaxation (9 atoms, 80 k-points, 7 steps): 11 s on 4 vCPUs (AMD EPYC).", "r²SCAN relaxation (9 atoms, 324 k-points, 2 steps): 8 s on 16 vCPUs (AMD EPYC).", "r²SCAN single point with band energies, 3 runs (9 atoms, 80 k-points): from 8 s (bands at 23 k-points) to 15 s (bands at 83 k-points) on 4 vCPUs (AMD EPYC), summing to 32 s.", "r²SCAN+SOC single point with band energies (9 atoms, 4×4×4 k-mesh, bands at 9 k-points): 13 s on 4 vCPUs (AMD EPYC).", "Together these used 7.5 vCPU-minutes."]}}